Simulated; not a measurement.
{"formula": "K2BiF8", "space_group": "C2/m", "property": "relaxed structure and formation energy", "method": {"name": "r²SCAN", "program": "dft", "known_error": "On oxides and halides in our tests, it missed measured formation enthalpies by 0.07 eV per atom and volumes by 1% on average. Its competing phases and elements may have used any of our builds. Put on one zero, their energies agreed within 0.13 meV per atom in nine of ten, but about one magnetic run in fifty ended in another state."}, "notes": ["A learned potential took the relaxation's first steps, and DFT finished it. No distortion of lower symmetry was looked for, except any that an order of spins or orbitals brings, so the crystal may be unstable against one.", "The values with spin–orbit coupling rest on a further run, with no atom moved and the spins started along c. All the others leave it out. In our tests on four compounds of Pb, formation energies lay 0.12 eV per atom below measured enthalpies on average without the coupling, and 0.03 below with it.", "The hull is built from a list of measured and predicted phases of these elements, in the same method. Most of those were relaxed by a learned potential and then loosely by DFT, which in a few left the potential's cell as it was.", "Without spin–orbit coupling, which lowers free atoms of Tl, Pb, Bi and Po, the cohesive energy is too high.", "A label such as F1 counts that element's sites, in the structure's order.", "The formation energy is relative to bcc K, rhombohedral Bi and F₂ molecules.", "Our list of phases has no other structure of this formula, so none was compared.", "Where the moments lie on non-metals, the gap in r²SCAN can be far narrower than a hybrid functional's.", "r²SCAN can choose the wrong magnetic order, or give one to a crystal that really has none."], "caution": "Some of these results are doubtful; see the notes after them.", "structure": {"cell": {"a": 10.71, "b": 7.914, "c": 4.905, "beta": 104.67}, "sites": [["K", "4i", 0.3332, 0, 0.5723], ["Bi", "2a", 0, 0, 0], ["F", "4i", 0.1145, 0, 0.7369], ["F", "4i", 0.4351, 0, 0.1142], ["F", "8j", 0.1172, 0.1742, 0.2318]], "relaxed_in": "r²SCAN", "before_relaxation": {"source": "a calculated one from the Alexandria database", "space_group": "C2/m", "cell": {"a": 10.901, "b": 7.975, "c": 5.021, "beta": 104.57}, "sites": [["K", "4i", 0.3343, 0, 0.5767], ["Bi", "2a", 0, 0, 0], ["F", "4i", 0.1148, 0, 0.7367], ["F", "4i", 0.4352, 0, 0.1151], ["F", "8j", 0.1186, 0.1752, 0.2316]]}}, "values": {"formation_energy_eV_per_atom": -2.258, "energy_above_hull_meV_per_atom": 76, "cohesive_energy_eV_per_atom": 3.26, "band_gap_eV": 2.28, "gap_is_direct": true, "least_direct_gap_eV": 2.28, "density_g_per_cm3": 3.63, "volume_Å3_per_atom": 18.28, "magnetic_order": "ferromagnetic", "kind_of_order_is_decided_in_this_method": false, "net_moment_μB_per_formula_unit": 1.0, "formation_energy_with_spin_orbit_eV_per_atom": -2.21, "band_gap_with_spin_orbit_eV": 2.29, "dimensions_of_bonding": 3, "is_polar": false, "nearest_neighbours_Å": {"Bi–F": 1.99, "F–F": 1.99, "K–F": 2.57}, "neighbours": {"K": "8 F at 2.57 to 2.84 Å", "Bi": "6 F (2 at 1.99 and 4 at 2.01 Å) [BiF₆ octahedron, angles 87 to 93°]", "F1": "1 Bi at 1.99 Å and 1 K at 2.66 Å", "F2": "1 F at 1.99 Å and 3 K (1 at 2.57, 1 at 2.61 and 1 at 2.74 Å)", "F3": "1 Bi at 2.01 Å and 2 K at 2.76 and 2.84 Å"}, "shortest_distances_of_other_pairs_Å": {"K–K": 3.81, "K–Bi": 3.94}, "lowest_mixture_of_other_formulas": [{"formula": "K2BiF7", "space_group": "P2_1/c", "share_of_atoms": 0.909, "formation_energy_eV_per_atom": -2.562, "structure_is_by_analogy": true}, {"formula": "F2", "space_group": "C2/c", "share_of_atoms": 0.091, "formation_energy_eV_per_atom": -0.048, "structure_is_from": "the Materials Project"}], "energy_above_that_mixture_meV_per_atom": 76}, "notes_on_the_results": {"notes": ["The lowest orders that were compared lie within 1 meV per magnetic atom of each other, so in this method the crystal would order only below about 10 K, if at all, unless other pairs of spins couple more strongly.", "The relaxed crystal is itself among the listed phases, one from Alexandria.", "The magnetic order is undecided, since the lowest states are too close to rank with confidence.", "The band gap is direct, at a point near k = (0.33, 0, −0.13). Both edges of the gap belong to the minority spin. The valence bands are as high at Γ, to within 0.01 eV. Here k is in the reciprocal axes of the conventional cell."]}, "run_times": {"relaxation_and_ground_state": ["The learned potential PET-MAD, first guess at the structure, which DFT may not use (11 atoms): 11 s on 4 vCPUs (AMD EPYC).", "r²SCAN single point, 14 runs: from 7 s (11 atoms, 32 k-points, light settings) to 21 s (22 atoms, 16 k-points, spin-polarised, light settings) on 4 vCPUs (Intel Xeon), summing to 3.4 min.", "r²SCAN single point, 5 runs (spin-polarised): from 10 s (22 atoms, 24 k-points, light settings) to 55 s (22 atoms, 128 k-points) on 16 vCPUs (Intel Xeon), summing to 1.8 min.", "r²SCAN relaxation (11 atoms, 45 k-points, spin-polarised, 5 steps): 9 s on 16 vCPUs (Intel Xeon).", "r²SCAN single point (11 atoms, 32 k-points, spin-polarised, light settings): 21 s on 4 vCPUs (Intel Xeon).", "r²SCAN single point with band energies, 2 runs (11 atoms, 256 k-points, spin-polarised): 9 s (bands at 41 k-points) and 14 s (bands at 104 k-points) on 16 vCPUs (AMD EPYC).", "r²SCAN single point with band energies (11 atoms, 32 k-points, bands at 13 k-points, spin-polarised): 21 s on 4 vCPUs (Intel Xeon).", "r²SCAN+SOC single point with band energies (11 atoms, 32 k-points, bands at 13 k-points): 13 s on 16 vCPUs (Intel Xeon).", "Together these used 58 vCPU-minutes."]}}